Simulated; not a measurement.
{"material": "amorphous Si₈₈H₁₂ at 2.258 g/cm³", "family": "covalent amorphous films", "design": {"base": "Si", "second": "H", "second_percent": 12, "third": null, "third_percent": 0, "fourth": null, "fourth_percent": 0, "packing": 99}, "nominal_atomic_percent": {"H": 12.0, "Si": 88.0}, "method": "One cell of this glass, which learned potentials quenched from the melt and DFT then relaxed. One cell's values scatter about the glass's. Springs hindered gas molecules from forming while it was hot, and where there is Si they also hinder any O from bonding to C or H. The density is an input. So fast a quench leaves far more dangling bonds than a real film has, and the composition may really crystallise or unmix. VASP then calculated the cells in r²SCAN+rVV10 at one k-point, without spin. A cell counts as relaxed if no force is over 0.15 eV/Å. A learned potential proposes how the ions follow a strain or a field, and directions in which it slides are pinned. That can leave one cell's modulus a fifth too high. The moduli are Voigt's averages, an upper bound. Neighbours are counted within 0.4 Å of the sum of their covalent radii but not across four-membered rings, and their means are over the atoms other than hydrogen. The mean bond length averages each kind of bond's median, and leaves out bonds to hydrogen. The formation energy is from the elements' crystals and molecules, whose runs had their own cutoff and k-meshes, with no correction. The electrons' responses are plain r²SCAN's. The spectrum is of independent electrons on a finer mesh, with the empty bands raised by HSE06's shift. The index is at 633 nm, from ε∞ in a finite field, with that spectrum's dispersion. A defect's absorption can pull a cell's index below √ε∞.", "check_against_measurements": {"summary": "Against measurements on deposited films, at their measured densities, this method's mean error, and its root-mean-square error in a change, were: Young's modulus 15% high and 31% (9 cases, and 4 with no value); index 31% high and 76% (10 cases, and 7 with no value); dielectric constant κ 4% low and 23% (13 cases, and 1 with no value). Over amorphous materials of all sorts, they were 1% high and 2% for 50 bond lengths, and 1% high and 13% for 53 coordination numbers. The index did no better than predicting no change. No formation energy or thermal conductivity was compared.", "properties": {"Young's modulus": {"bar": "missed, with an error in a change of 31%, against a bar of 22% and 143% for predicting no change", "least_change_taken_as_resolved": "37%"}, "dielectric constant κ": {"bar": "missed, with an error in a change of 23%, against a bar of 15% and 40% for predicting no change", "least_change_taken_as_resolved": "27%"}, "mean bond length": {"bar": "missed, with an error in a change of 2.7% among films, against a bar of 2% and 22% for predicting no change", "least_change_taken_as_resolved": "4%"}, "mean coordination number": {"bar": "missed, with an error in a change of 13% (15% among films), against a bar of 10% and 69% for predicting no change", "least_change_taken_as_resolved": "17%"}}, "failed": {"refractive index": "an error in a change of 76%, against a bar of 3.5% and 18% for predicting no change"}}, "atoms_in_the_cell": {"H": 12, "Si": 94}, "density_g_per_cm3": 2.258, "youngs_modulus_gpa": 100.629, "mean_coordination": 4.021, "mean_bond_length_angstrom": 2.35, "formation_energy_ev_per_atom": 0.266, "pressure_gpa": 1.188, "bulk_modulus_gpa": 68.176, "shear_modulus_gpa": 40.123, "hse06_gap_between_levels_at_gamma_ev": 0.413, "failures": ["It gave no response to a field. Its gap in r²SCAN is under 0.25 eV, which is too narrow for a finite field."], "structure_from_the_learned_potential": {"cubic_cell_side_angstrom": 12.494, "positions_angstrom": {"H": [[8.646, 7.048, 9.06], [9.774, 5.004, 6.653], [9.0, 1.659, 9.024], [11.624, 4.545, 8.209], [1.64, 3.57, 11.414], [9.49, 4.881, 9.262], [10.744, 6.762, 8.32], [6.662, 0.248, 8.084], [12.269, 5.852, 4.997], [11.628, 3.387, 4.068], [11.481, 7.557, 5.696], [0.328, 3.505, 6.628]], "Si": [[10.157, 0.757, 9.335], [5.586, 0.277, 2.214], [2.244, 10.16, 3.852], [8.498, 8.97, 6.573], [4.663, 9.714, 7.792], [1.946, 4.087, 3.928], [3.926, 11.483, 9.106], [7.694, 11.029, 5.674], [5.011, 10.348, 1.629], [7.113, 10.887, 10.542], [3.0, 1.846, 7.267], [10.627, 7.915, 11.657], [2.722, 0.045, 4.223], [2.574, 0.775, 11.911], [0.049, 10.445, 10.69], [11.91, 5.802, 11.114], [5.068, 8.076, 0.754], [6.402, 5.872, 7.193], [11.064, 10.168, 3.937], [7.691, 4.658, 0.725], [11.716, 9.009, 5.907], [1.559, 8.982, 9.764], [4.368, 6.072, 6.084], [8.991, 8.052, 0.867], [9.772, 4.875, 2.035], [7.071, 1.523, 3.573], [10.093, 7.101, 2.735], [5.365, 10.857, 5.846], [5.987, 2.056, 5.558], [4.724, 7.408, 4.14], [10.394, 9.757, 7.642], [8.975, 0.494, 6.07], [6.909, 6.932, 3.602], [4.116, 3.249, 8.75], [6.185, 1.827, 10.932], [4.324, 0.474, 5.887], [0.86, 0.164, 10.481], [10.83, 5.477, 9.049], [4.546, 9.741, 3.944], [7.006, 1.119, 0.439], [3.297, 6.243, 10.668], [11.086, 2.319, 0.116], [11.483, 12.469, 3.59], [3.467, 1.328, 2.486], [8.725, 10.277, 3.679], [6.45, 3.926, 8.564], [3.323, 4.891, 1.344], [6.815, 11.197, 0.376], [7.174, 5.191, 5.056], [1.987, 0.159, 8.478], [0.666, 0.762, 4.993], [6.398, 3.018, 1.906], [12.317, 12.487, 1.429], [4.699, 8.105, 10.948], [1.482, 1.694, 1.208], [1.163, 3.967, 1.681], [3.18, 11.16, 0.342], [8.711, 10.318, 1.374], [7.797, 2.418, 7.011], [10.235, 11.761, 0.403], [9.422, 11.463, 10.696], [9.015, 4.056, 5.778], [10.715, 12.066, 7.394], [4.409, 4.542, 11.814], [0.754, 3.92, 10.251], [9.285, 1.248, 1.113], [1.268, 7.26, 11.333], [2.528, 8.643, 7.621], [2.469, 4.95, 8.867], [7.57, 7.596, 8.192], [8.707, 8.096, 4.37], [4.162, 3.523, 2.985], [3.456, 7.058, 2.167], [10.147, 3.399, 3.865], [1.295, 10.629, 1.599], [5.118, 4.118, 4.996], [3.964, 2.42, 10.977], [1.566, 7.866, 3.329], [0.519, 11.921, 6.85], [11.859, 1.921, 10.45], [6.006, 0.075, 9.418], [11.588, 4.519, 0.632], [1.242, 6.105, 4.872], [6.226, 8.962, 9.431], [1.322, 9.884, 6.048], [9.427, 1.195, 3.615], [6.682, 4.134, 11.0], [11.976, 8.452, 2.471], [1.35, 2.795, 5.799], [7.008, 6.859, 1.264], [3.36, 10.004, 10.832], [10.524, 9.569, 9.964], [2.273, 6.382, 6.99], [0.139, 8.951, 0.196]]}}, "structure_relaxed_by_dft": {"cubic_cell_side_angstrom": 12.494, "positions_angstrom": {"H": [[8.731, 7.028, 8.985], [9.742, 5.1, 6.643], [9.062, 1.736, 8.962], [11.631, 4.466, 8.245], [1.7, 3.536, 11.396], [9.484, 4.903, 9.228], [10.847, 6.724, 8.245], [6.737, 0.147, 8.048], [12.139, 5.911, 5.121], [11.649, 3.455, 4.085], [11.412, 7.548, 5.734], [0.197, 3.325, 6.734]], "Si": [[10.2, 0.794, 9.263], [5.578, 1.372, 1.893], [2.292, 10.156, 3.8], [8.494, 8.975, 6.563], [4.677, 9.647, 7.78], [1.652, 4.11, 3.98], [3.963, 11.45, 9.081], [7.712, 11.042, 5.677], [5.085, 10.222, 1.556], [7.134, 10.812, 10.533], [2.981, 1.828, 7.275], [10.69, 7.981, 11.678], [2.788, 0.035, 4.233], [2.594, 0.759, 11.895], [0.045, 10.421, 10.736], [11.959, 5.83, 11.108], [5.014, 8.006, 0.75], [6.393, 5.852, 7.206], [11.044, 10.141, 3.963], [7.664, 4.704, 0.763], [11.689, 8.991, 5.923], [1.593, 8.97, 9.83], [4.361, 6.094, 6.09], [9.069, 8.075, 0.916], [9.758, 4.877, 2.058], [7.103, 1.727, 3.6], [10.092, 7.065, 2.808], [5.374, 10.824, 5.847], [6.017, 2.05, 5.616], [4.732, 7.412, 4.131], [10.382, 9.768, 7.649], [8.982, 0.526, 6.038], [6.907, 6.907, 3.597], [4.131, 3.206, 8.757], [6.282, 1.757, 10.922], [4.352, 0.453, 5.926], [0.86, 0.132, 10.485], [10.85, 5.461, 9.036], [4.615, 9.76, 3.877], [7.117, 0.806, 0.331], [3.342, 6.18, 10.691], [10.515, 2.68, 12.163], [11.476, 12.421, 3.592], [3.34, 1.36, 2.483], [8.716, 10.271, 3.662], [6.461, 3.913, 8.6], [3.263, 4.785, 1.368], [6.913, 11.001, 0.354], [7.162, 5.169, 5.06], [1.993, 0.095, 8.474], [0.69, 0.706, 4.958], [6.354, 3.545, 2.324], [12.379, 12.357, 1.455], [4.732, 8.045, 10.922], [1.418, 1.669, 1.17], [1.041, 3.933, 1.648], [3.295, 11.172, 0.328], [8.869, 10.348, 1.362], [7.838, 2.447, 7.05], [10.298, 11.888, 0.345], [9.425, 11.534, 10.654], [9.033, 4.086, 5.798], [10.732, 12.059, 7.339], [4.418, 4.459, 11.855], [0.775, 3.896, 10.257], [9.276, 1.344, 1.095], [1.342, 7.219, 11.391], [2.517, 8.63, 7.639], [2.483, 4.906, 8.884], [7.608, 7.556, 8.163], [8.671, 8.101, 4.369], [3.788, 3.535, 3.228], [3.439, 6.963, 2.201], [10.161, 3.419, 3.889], [1.407, 10.581, 1.539], [5.117, 4.102, 5.015], [4.034, 2.338, 10.96], [1.535, 7.802, 3.35], [0.538, 11.872, 6.816], [11.887, 1.928, 10.431], [6.054, 0.032, 9.38], [11.515, 4.55, 0.566], [1.115, 6.128, 4.975], [6.273, 8.897, 9.41], [1.326, 9.816, 5.999], [9.445, 1.233, 3.618], [6.713, 4.085, 11.063], [11.942, 8.411, 2.503], [1.255, 2.748, 5.843], [7.045, 6.925, 1.25], [3.434, 9.985, 10.829], [10.511, 9.617, 9.966], [2.263, 6.356, 7.026], [0.243, 8.902, 0.254]]}}, "run_times": ["melt and quenches on learned NEPs in LAMMPS, and an anneal on PET-MAD-S 1.6, 6 runs (105 to 112 atoms): 2,363 to 4,936 s each on 4 vCPUs (AMD EPYC, Intel Xeon).", "r²SCAN+rVV10 relaxation in VASP, 6 runs (105 to 112 atoms): 271 to 1,132 s each on 16 vCPUs (AMD EPYC, Intel Xeon).", "r²SCAN response to a field in VASP, with no result, 2 runs: 49 to 50 s each on 16 vCPUs (AMD EPYC).", "r²SCAN+rVV10 elastic constants in VASP, 6 runs (105 to 112 atoms): 395 to 740 s each on 16 vCPUs (AMD EPYC, Intel Xeon).", "HSE06 levels in VASP, 4 runs (106 to 112 atoms): 51 to 103 s each on 16 vCPUs (AMD EPYC, Intel Xeon).", "r²SCAN optical spectrum in VASP, 4 runs (106 to 112 atoms): 231 to 448 s each on 16 vCPUs (AMD EPYC, Intel Xeon).", "r²SCAN response to a field in VASP, 2 runs (106 to 112 atoms): 541 to 1,852 s each on 16 vCPUs (AMD EPYC, Intel Xeon).", "r²SCAN+rVV10 force constants in VASP, 2 runs (106 to 112 atoms): 347 to 587 s each on 16 vCPUs (AMD EPYC)."]}